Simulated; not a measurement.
{"formula": "Sc3IBr7", "space_group": "Cm", "property": "relaxed structure and formation energy", "method": {"name": "r²SCAN+rVV10", "program": "dft", "known_error": "On layered crystals in our tests, it missed measured formation enthalpies by 0.08 eV per atom and volumes by 1.9% on average. Its competing phases and elements may have used any of our builds. Put on one zero, their energies agreed within 0.13 meV per atom in nine of ten, but about one magnetic run in fifty ended in another state."}, "notes": ["A learned potential took the relaxation's first steps, and DFT finished it. No distortion of lower symmetry was looked for, except any that an order of spins or orbitals brings, so the crystal may be unstable against one.", "The values with spin–orbit coupling rest on a further run, with no atom moved and the spins started along c. All the others leave it out.", "The hull is built from a list of measured and predicted phases of these elements, in the same method. Most of those were relaxed by a learned potential and then loosely by DFT, which in a few left the potential's cell as it was.", "In our tests the cohesive energies of 22 transition metals missed by 0.4 eV per atom on average, and a compound carries its elements' errors in proportion.", "The states at the Fermi level are averaged over about 0.1 eV.", "A label such as Sc1 counts that element's sites, in the structure's order.", "Our list of phases has no other structure of this formula, so none was compared.", "Without a U, r²SCAN+rVV10 can turn an insulating oxide or halide with moments into a metal.", "r²SCAN+rVV10 can give a metal moments that are too large, or that the real one lacks, and can choose the wrong order."], "caution": "Some of these results are doubtful; see the notes after them.", "values": {"formation_energy_eV_per_atom": -1.826, "energy_above_hull_meV_per_atom": 18, "cohesive_energy_eV_per_atom": 4.05, "band_gap_eV": 0.0, "states_at_fermi_level_per_eV_per_atom": 0.4, "unenhanced_sommerfeld_coefficient_mJ_per_K2_per_mol_of_atoms": 0.94, "density_g_per_cm3": 4.12, "volume_Å3_per_atom": 30.12, "magnetic_order": "ferromagnetic", "kind_of_order_is_decided_in_this_method": false, "net_moment_μB_per_formula_unit": 1.0, "formation_energy_with_spin_orbit_eV_per_atom": -1.82, "band_gap_with_spin_orbit_eV": 0.0, "states_at_fermi_level_with_spin_orbit_per_eV_per_atom": 0.4, "dimensions_of_bonding": 2, "is_polar": true, "nearest_neighbours_Å": {"Sc–Br": 2.65, "Sc–I": 2.91}, "neighbours": {"Sc1 and Sc2": "5 Br at 2.65 to 2.75 Å and 1 I at 2.91 to 2.92 Å [ScBr₅I octahedron]", "I": "3 Sc (1 at 2.91 and 2 at 2.92 Å)", "Br1, Br3, Br4 and Br5": "2 Sc at 2.65 to 2.66 Å (92 to 94° apart)", "Br2": "3 Sc (1 at 2.74 and 2 at 2.75 Å)"}, "shortest_distances_of_other_pairs_Å": {"Sc–Sc": 3.82}, "lowest_mixture_of_other_formulas": [{"formula": "ScBr3", "space_group": "R-3", "share_of_atoms": 0.606, "formation_energy_eV_per_atom": -1.954, "structure_is_by_analogy": true}, {"formula": "ScBr2", "space_group": "R3m", "share_of_atoms": 0.273, "formation_energy_eV_per_atom": -1.782, "structure_is_from": "Alexandria"}, {"formula": "ScI3", "space_group": "R-3", "share_of_atoms": 0.121, "formation_energy_eV_per_atom": -1.437, "structure_is_by_analogy": true}], "energy_above_that_mixture_meV_per_atom": 18}, "structure": {"cell": {"a": 13.369, "b": 7.719, "c": 9.143, "beta": 135.39}, "sites": [["Sc", "2a", 0, 0, 0], ["Sc", "4b", 0.2493, 0.2485, 0.0038], ["I", "2a", 0.6919, 0, 0.7131], ["Br", "2a", 0.2148, 0, 0.7711], ["Br", "2a", 0.2883, 0, 0.2555], ["Br", "2a", 0.7857, 0, 0.2365], ["Br", "4b", 0.0268, 0.2421, 0.2326], ["Br", "4b", 0.4713, 0.256, 0.7683]], "relaxed_in": "r²SCAN+rVV10", "before_relaxation": {"source": "a calculated one from the Alexandria database", "space_group": "Cm", "cell": {"a": 13.606, "b": 7.846, "c": 9.603, "beta": 132.22}, "sites": [["Sc", "2a", 0, 0, 0], ["Sc", "4b", 0.2483, 0.2484, 0.0003], ["I", "2a", 0.7066, 0, 0.7349], ["Br", "2a", 0.2256, 0, 0.7904], ["Br", "2a", 0.2742, 0, 0.2297], ["Br", "2a", 0.7723, 0, 0.2095], ["Br", "4b", 0.0111, 0.2395, 0.2088], ["Br", "4b", 0.486, 0.2597, 0.7904]]}}, "notes_on_the_results": {"notes": ["Through its 1 I and 5 Br, each Sc shares edges with 4 Sc.", "The strongest bonds, judged by their lengths, form layers, and the shortest contact between those is I–Br at 3.79 Å.", "The formation energy is relative to hcp Sc (ferromagnetic in r²SCAN+rVV10, unlike the real metal; the moments lower that metal by about 40 meV per Sc atom), solid I₂ and solid Br₂.", "The magnetic order is undecided, since the lowest states are too close to rank with confidence.", "Its Fermi level lies about 0.2 eV above a gap of about 2.7 eV, with 1 electron between them for every 11 atoms."]}, "run_times": {"relaxation_and_ground_state": ["The learned potential PET-MAD, first guess at the structure, which DFT may not use (11 atoms): 9 s on 4 vCPUs (AMD EPYC).", "r²SCAN+rVV10 single point, 2 runs (11 atoms): 11 s (4×4×4 k-mesh, light settings) and 23 s (3×3×3 k-mesh, spin-polarised) on 4 vCPUs (Intel Xeon).", "r²SCAN+rVV10 single point, 18 runs (spin-polarised, light settings): from 8 s (11 atoms, 45 k-points) to 30 s (22 atoms, 36 k-points) on 16 vCPUs (Intel Xeon), summing to 5.4 min.", "r²SCAN+rVV10 relaxation, 4 runs (spin-polarised): from 60 s (11 atoms, 108 k-points, 6 steps) to 2.0 min (22 atoms, 144 k-points, 4 steps) on 16 vCPUs (Intel Xeon), summing to 6.1 min.", "r²SCAN+rVV10 single point with band energies, 2 runs (11 atoms, 288 k-points, spin-polarised): 37 s (bands at 10 k-points) and 78 s (bands at 213 k-points) on 16 vCPUs (Intel Xeon).", "r²SCAN+rVV10 single point with density of states (11 atoms, 4×4×4 k-mesh, 8×8×8 k-mesh for the density of states, spin-polarised): 30 s on 16 vCPUs (Intel Xeon).", "r²SCAN+rVV10+SOC single point with density of states (11 atoms, 4×4×4 k-mesh, 8×8×8 k-mesh for the density of states): 2.4 min on 16 vCPUs (Intel Xeon).", "Together these used 4.4 vCPU-hours."]}}